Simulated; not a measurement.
{"formula": "CsAgCaCl4", "space_group": "P2_1/m", "property": "effective masses", "method": {"name": "r²SCAN+rVV10 without spin–orbit coupling or phonons, as the bare bands' conductivity masses, averaged over each edge's carriers at 300 K", "program": "The DFT code and BoltzTraP2 26.3.1", "known_error": "We have no test on bands as narrow as its holes', whose masses depend strongly on the functional, and whose real carriers often hop as small polarons, while in our tests the electrons' masses of 12 semiconductors were 8% off HSE06's."}, "notes": ["A carrier's mass is the harmonic mean over directions.", "The distance to the next band is the least at one k-point, among the states within 0.1 eV of the edge.", "Values are capped at 50 mₑ. A heavier mass is only rough, and the interpolation's noise can make it far too light.", "Coordinates of k are in the reciprocal axes of the conventional cell.", "The remaining notes are on the crystal's structure and ground state.", "r²SCAN+rVV10 puts Cu's and Ag's filled d levels too high, so such a compound's gap is typically 1 to 2 eV too narrow, and can close."], "values": {"electron_mass_mₑ": 0.49, "electron_masses_by_direction_mₑ": {"at 6° from a": 0.51, "across that direction": 0.48}, "electron_density_of_states_mass_mₑ": 0.48, "effective_density_of_conduction_states_at_300_K_per_cm3": 8.3e+18, "conduction_bottom_at": "Γ", "distance_to_the_next_conduction_band_eV": 1.29, "hole_mass_mₑ": 3.2, "hole_masses_by_direction_mₑ": {"along b": 1.1, "along a": 22, "normal to the ab plane": "over 50"}, "hole_density_of_states_mass_mₑ": 6.9, "effective_density_of_valence_states_at_300_K_per_cm3": 4.5e+20, "valence_top_at": "zone-boundary point k = (0.5, 0, −0.5)", "distance_to_the_next_valence_band_eV": 0.02}, "structure": {"cell": {"a": 6.822, "b": 6.967, "c": 8.64, "beta": 96.64}, "sites": [["Cs", "2e", 0.2031, 0.25, 0.0513], ["Ag", "2e", 0.3612, 0.25, 0.6704], ["Ca", "2e", 0.8243, 0.25, 0.5474], ["Cl", "2e", 0.4571, 0.25, 0.3977], ["Cl", "2e", 0.6842, 0.25, 0.8441], ["Cl", "4f", 0.0881, 0.508, 0.6958]], "relaxed_in": "r²SCAN+rVV10", "starting_structure": "a calculated one from the Alexandria database"}, "ground_state": {"method": "r²SCAN+rVV10", "program": "dft", "energy_above_hull_meV_per_atom": 77, "magnetic_order": "none"}, "notes_on_the_results": {"notes": ["Holes, whose edge lies at the zone-boundary point k = (0.5, 0, −0.5): 1.14 mₑ along b, 21.6 along a and 55 normal to the ab plane, with a harmonic mean of 3.19. Their density-of-states mass, with all bands and valleys, is 6.90 mₑ. At the edge's own wavevector, the next band lies 0.10 eV lower. Among the states within 0.1 eV of the edge, that vertical distance falls to about 0.02 eV."]}, "run_times": {"this_property": ["r²SCAN+rVV10 single point with band energies, 5 runs (14 atoms, 24 k-points): from 14 s (bands at 42 k-points) to 31 s (bands at 320 k-points) on 16 vCPUs (Intel Xeon), summing to 1.8 min.", "r²SCAN+rVV10 single point with band energies, 2 runs (14 atoms, 24 k-points): 17 s (bands at 1 k-point) and 20 s (bands at 5 k-points) on 4 vCPUs (Intel Xeon).", "BoltzTraP2, band interpolation and Boltzmann transport (14 atoms, 6 bands, 518 irreducible k-points): 13 s on 4 vCPUs (AMD EPYC).", "Together these used 32 vCPU-minutes."]}}